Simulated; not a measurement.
{"material": "amorphous SiO₂/largely crystalline HfO₂ with an oxide layer of 75% Li and 25% Dy", "family": "dipole layers between amorphous silica and largely crystalline hafnia", "design": {"dopant": "Li", "codopant": "Dy", "share": 25}, "added_cations_1e14_per_cm2": {"Dy": 1.81, "Li": 5.44}, "method": "Learned potentials made this structure. NEP89 quenched the two films, and PET-MAD relaxed them, and then, with every mass set to 25 u, melted the middle of the stack at 5000 K, held it at 3200 K for 4.5 ps, cooled it to 1400 K in 9 ps and then to 100 K, and relaxed it. r²SCAN in our DFT code at 500 eV (PAW, Γ point, dipole correction) then relaxed it for up to 12 steps, towards 0.12 eV/Å. Atoms tagged 0 stayed where the potentials put them, and those tagged 2 moved as one body. The undoped stacks' and crystalline oxides' values were calculated beforehand in our DFT code, with the same PAW files. A threshold shift is the vacuum step of a blank, which is the same stack with a layer of HfO₂, less this stack's. The learned potential is poor for open 4f shells, so it melted Y in place of Dy, and only the DFT relaxation tells the two apart. There Dy is trivalent, with its 4f electrons held in the core, so their levels are left out of the gap.", "check_against_measurements": "This method missed its check: for six elements, differences between mean shifts were 0.32 V off, where 0.25 was allowed and predicting no change gives 0.44. That supports a large change's direction, and not its size. The other quantities are unchecked. Measured with Dy alone, in other stacks: about −0.25 V from a 1 nm cap, of which an unknown share reached the interface (Van Elshocht et al., Journal of Vacuum Science and Technology B 27, 209, 2009). No measured shift was compared for Li.", "limits": "There is no silicon channel, gate metal or fixed charge, and the layer was put at the interface by hand. The potentials have no explicit long-range electrostatics. PET-MAD's energies favour large dipoles more than r²SCAN's do, so it probably exaggerates differences between layers. The slab's free faces can set its gap. The melt's height is fixed by an assumed volume for each oxide, which the added thickness mostly repeats.", "note": "This is one small glass. Its step scatters from glass to glass by 0.6 to 1.2 V, depending on the layer, so only the mean of many is a prediction. A state's shares are as our DFT code divides it among the atoms, and another division would give other shares.", "caution": "Some of these results are doubtful; see the notes after them.", "zero_of_the_shifts": "The blank only adds HfO₂ to HfO₂, which should shift nothing, yet its vacuum step lies 0.26 ± 0.05 V from that of the stack with no layer, for an unknown cause. So the zero of these shifts is unsure by about that much, and those from the blank were mostly more negative than the measured ones.", "threshold_shift_of_all_cells_V": {"mean": -0.707, "standard_error": 0.075, "cells": 128, "mean_from_the_stack_with_no_layer": -0.443}, "r2SCAN": {"vacuum_step_hafnia_less_silica_eV": -0.536, "slab_gap_eV": 4.32, "highest_filled_state_shares": {"O": 0.95, "Si": 0.0, "Hf": 0.05, "Li": 0.0, "Dy": 0.0}, "lowest_empty_state_shares": {"O": 0.62, "Si": 0.14, "Hf": 0.13, "Li": 0.05, "Dy": 0.06}, "threshold_shift_V": -1.408, "largest_force_left_eV_per_angstrom": 0.087, "dopants": {"Dy": {"effective_coordination_number": 5.22, "oxygen_bond_angstrom": 2.255, "share_of_its_oxygens_on_Si": 0.82, "share_of_its_oxygens_on_Hf": 0.36}, "Li": {"effective_coordination_number": 3.17, "oxygen_bond_angstrom": 1.94, "share_of_its_oxygens_on_Si": 0.5, "share_of_its_oxygens_on_Hf": 0.56}}, "Si_O_Si_bridges": 39, "oxygens_on_one_Si": 17, "O_O_bonds": 0}, "structure_from_the_learned_potentials": {"cell_angstrom": [10.5, 10.5, 28.0], "elements": "O O O O O Si Si O Si Si Si Si O O O O O O Si O O O Si O Si Si O Si Si O O O O O O Si O O O O Si O O O O Si Si Si O O O Si Si Si O O O O O O O Si O O O Si O O Si Si O O Hf Hf O Hf Hf O Hf O O O O O Hf O O O O Hf O O Hf Hf Hf Hf Hf O Hf O O Hf Hf O O O O O O O O Hf O O Hf O Hf O O O O O Hf O O Hf O O O O O Hf O O O O Hf O Hf O O O Hf O O Li Li O Li Li O Dy O O Li Li O Dy", "tags": "11100010101011010011110001001100010111001110101101010011110111000111000021212112221112111112212111112221211122222222222121111112212221112112122211111111111111", "positions_angstrom": [[9.158, 9.719, 10.726], [1.324, 7.039, 10.479], [5.829, 1.886, 18.8], [3.056, 2.138, 5.412], [9.836, 2.84, 7.705], [6.588, 8.017, 8.662], [10.423, 6.833, 9.586], [6.633, 6.939, 7.458], [3.386, 9.764, 10.16], [5.746, 5.693, 6.97], [9.441, 5.963, 14.0], [9.728, 3.36, 6.151], [10.312, 8.282, 8.819], [8.13, 5.333, 13.36], [7.892, 8.933, 8.507], [2.504, 2.936, 11.027], [4.562, 0.267, 6.58], [6.863, 2.815, 7.645], [5.186, 8.376, 11.218], [2.095, 5.065, 12.637], [7.822, 8.33, 13.761], [6.24, 7.588, 10.233], [1.737, 2.535, 6.246], [1.404, 1.349, 7.322], [3.181, 6.99, 6.825], [2.82, 6.741, 9.964], [0.522, 5.616, 8.654], [4.098, 9.515, 7.446], [1.011, 4.191, 15.265], [2.4, 0.224, 10.945], [2.936, 9.624, 8.598], [5.341, 8.984, 8.335], [10.031, 4.957, 6.276], [0.855, 1.547, 12.548], [1.696, 6.51, 6.424], [1.57, 1.636, 11.09], [3.529, 8.089, 10.7], [1.765, 0.377, 14.884], [3.284, 7.019, 8.46], [5.412, 4.876, 8.331], [5.72, 2.909, 11.572], [0.533, 1.669, 9.841], [5.167, 8.082, 12.744], [1.871, 3.975, 7.015], [4.602, 3.939, 12.218], [6.883, 3.196, 6.05], [1.068, 9.374, 15.008], [3.108, 4.327, 11.685], [3.531, 8.483, 6.324], [2.228, 8.314, 14.688], [0.426, 2.668, 5.29], [0.861, 1.579, 14.206], [5.512, 3.273, 8.445], [0.095, 1.511, 8.278], [10.409, 9.537, 13.892], [4.92, 9.926, 10.701], [3.43, 5.358, 10.426], [0.346, 9.242, 16.502], [6.562, 4.777, 5.921], [5.386, 1.48, 12.316], [0.511, 4.138, 16.881], [9.254, 9.506, 9.115], [9.449, 0.382, 8.18], [4.343, 6.039, 6.245], [8.344, 2.953, 5.443], [6.203, 1.047, 13.664], [5.446, 2.775, 9.964], [10.16, 4.474, 14.421], [0.892, 5.282, 7.116], [4.426, 1.811, 6.203], [4.299, 2.592, 7.626], [5.72, 2.302, 5.355], [7.578, 1.972, 22.28], [0.643, 2.776, 18.602], [2.325, 0.828, 22.699], [0.749, 8.55, 18.466], [4.077, 1.979, 22.279], [5.796, 9.81, 18.942], [8.873, 9.576, 12.727], [2.322, 6.082, 22.707], [0.575, 3.232, 20.701], [9.325, 8.522, 22.648], [0.325, 6.611, 18.05], [9.565, 9.617, 18.857], [4.133, 3.031, 18.512], [5.83, 0.828, 22.702], [7.783, 6.93, 17.645], [7.545, 4.372, 17.003], [6.371, 2.427, 14.523], [7.563, 2.966, 18.59], [9.304, 4.384, 19.027], [0.573, 5.757, 20.892], [4.073, 7.232, 22.277], [9.301, 0.446, 17.328], [9.326, 9.89, 21.17], [5.907, 5.72, 17.435], [7.618, 7.931, 15.688], [5.9, 4.406, 19.036], [9.202, 5.566, 17.419], [7.637, 9.639, 16.625], [9.323, 6.08, 22.71], [0.574, 1.975, 22.28], [5.827, 9.893, 21.174], [4.383, 9.556, 16.787], [5.825, 6.084, 22.706], [2.315, 9.653, 19.055], [9.841, 1.747, 14.655], [2.23, 4.478, 19.022], [7.578, 0.507, 20.882], [5.825, 3.27, 22.654], [9.326, 3.267, 22.662], [2.324, 9.896, 21.171], [2.322, 8.523, 22.643], [0.574, 8.483, 20.69], [7.576, 7.229, 22.279], [0.574, 0.51, 20.884], [9.325, 4.639, 21.187], [7.585, 3.23, 20.701], [5.821, 8.524, 22.649], [2.464, 1.982, 18.695], [4.076, 8.484, 20.691], [1.956, 5.482, 15.41], [2.208, 5.67, 17.426], [5.304, 7.093, 18.627], [0.53, 1.37, 17.158], [5.842, 0.511, 17.195], [1.759, 2.875, 14.733], [7.58, 8.479, 20.692], [4.074, 5.756, 20.894], [4.364, 1.881, 16.781], [4.079, 0.51, 20.886], [5.825, 4.644, 21.184], [2.327, 3.27, 22.654], [5.539, 10.45, 14.625], [9.174, 6.556, 15.528], [5.818, 7.079, 15.747], [0.573, 7.231, 22.276], [4.098, 4.732, 17.126], [4.117, 8.67, 18.572], [9.324, 0.823, 22.7], [9.286, 1.826, 18.888], [7.577, 5.756, 20.893], [2.322, 4.643, 21.183], [4.077, 3.232, 20.697], [7.625, 1.593, 17.026], [2.477, 1.01, 16.932], [7.923, 5.371, 11.447], [7.229, 3.386, 11.812], [7.122, 8.242, 18.901], [4.646, 2.871, 15.228], [9.287, 6.311, 10.523], [8.268, 3.11, 13.754], [10.453, 6.861, 13.218], [7.73, 0.652, 13.141], [0.549, 5.876, 11.83], [1.758, 6.595, 13.82], [2.634, 7.534, 17.696], [4.406, 8.596, 14.757]]}, "structure_after_r2SCAN": {"cell_angstrom": [10.5, 10.5, 28.0], "elements": "O O O O O Si Si O Si Si Si Si O O O O O O Si O O O Si O Si Si O Si Si O O O O O O Si O O O O Si O O O O Si Si Si O O O Si Si Si O O O O O O O Si O O O Si O O Si Si O O Hf Hf O Hf Hf O Hf O O O O O Hf O O O O Hf O O Hf Hf Hf Hf Hf O Hf O O Hf Hf O O O O O O O O Hf O O Hf O Hf O O O O O Hf O O Hf O O O O O Hf O O O O Hf O Hf O O O Hf O O Li Li O Li Li O Dy O O Li Li O Dy", "tags": "11100010101011010011110001001100010111001110101101010011110111000111000021212112221112111112212111112221211122222222222121111112212221112112122211111111111111", "positions_angstrom": [[9.266, 9.781, 10.654], [1.366, 7.053, 10.433], [6.343, 2.272, 18.64], [3.056, 2.138, 5.412], [9.836, 2.84, 7.705], [6.588, 8.017, 8.662], [10.452, 6.862, 9.561], [6.633, 6.939, 7.458], [3.368, 9.779, 10.167], [5.746, 5.693, 6.97], [9.742, 6.171, 13.894], [9.728, 3.36, 6.151], [10.341, 8.287, 8.752], [8.396, 5.504, 13.357], [7.892, 8.933, 8.507], [2.64, 2.91, 10.947], [4.562, 0.267, 6.58], [6.863, 2.815, 7.645], [5.231, 8.456, 11.212], [2.158, 5.014, 12.565], [8.104, 8.617, 13.587], [6.243, 7.619, 10.229], [1.737, 2.535, 6.246], [1.404, 1.349, 7.322], [3.181, 6.99, 6.825], [2.869, 6.754, 9.972], [0.522, 5.616, 8.654], [4.098, 9.515, 7.446], [1.403, 4.455, 15.094], [2.355, 0.219, 10.954], [2.936, 9.624, 8.598], [5.341, 8.984, 8.335], [10.031, 4.957, 6.276], [0.863, 1.747, 12.517], [1.696, 6.51, 6.424], [1.608, 1.688, 11.062], [3.56, 8.112, 10.722], [2.134, 0.552, 14.609], [3.284, 7.019, 8.46], [5.412, 4.876, 8.331], [5.886, 3.015, 11.563], [0.553, 1.724, 9.829], [5.3, 8.221, 12.739], [1.871, 3.975, 7.015], [4.693, 3.961, 12.21], [6.883, 3.196, 6.05], [1.427, 9.571, 14.808], [3.208, 4.303, 11.635], [3.531, 8.483, 6.324], [2.556, 8.485, 14.503], [0.426, 2.668, 5.29], [1.137, 1.761, 14.178], [5.512, 3.273, 8.445], [0.095, 1.511, 8.278], [10.725, 9.674, 13.736], [4.903, 9.99, 10.674], [3.509, 5.375, 10.406], [0.762, 9.548, 16.316], [6.562, 4.777, 5.921], [5.657, 1.553, 12.273], [1.0, 4.453, 16.738], [9.278, 9.495, 9.068], [9.449, 0.382, 8.18], [4.343, 6.039, 6.245], [8.344, 2.953, 5.443], [6.526, 1.252, 13.612], [5.543, 2.822, 9.973], [10.45, 4.69, 14.401], [0.892, 5.282, 7.116], [4.426, 1.811, 6.203], [4.299, 2.592, 7.626], [5.72, 2.302, 5.355], [8.096, 2.382, 22.097], [1.2, 3.116, 18.448], [2.843, 1.238, 22.516], [1.217, 8.944, 18.286], [4.595, 2.389, 22.096], [6.3, 10.182, 18.758], [9.157, 9.877, 12.639], [2.84, 6.492, 22.524], [1.093, 3.642, 20.518], [9.843, 8.932, 22.466], [0.847, 6.992, 17.831], [10.082, 10.033, 18.644], [4.637, 3.426, 18.359], [6.348, 1.238, 22.52], [8.276, 7.312, 17.482], [8.045, 4.751, 16.805], [6.608, 2.646, 14.455], [8.076, 3.353, 18.402], [9.774, 4.805, 18.863], [1.09, 6.167, 20.71], [4.591, 7.642, 22.094], [9.833, 0.881, 17.039], [9.844, 10.3, 20.988], [6.402, 6.094, 17.288], [8.037, 8.314, 15.556], [6.403, 4.784, 18.863], [9.699, 5.953, 17.255], [8.134, 10.024, 16.46], [9.841, 6.49, 22.527], [1.092, 2.385, 22.097], [6.344, 10.303, 20.991], [4.758, 10.019, 16.69], [6.343, 6.494, 22.524], [2.813, 10.008, 18.859], [10.162, 1.826, 14.832], [2.762, 4.869, 18.813], [8.095, 0.917, 20.699], [6.342, 3.68, 22.471], [9.844, 3.677, 22.48], [2.842, 10.306, 20.988], [2.84, 8.933, 22.46], [1.092, 8.893, 20.507], [8.094, 7.639, 22.096], [1.092, 0.92, 20.702], [9.843, 5.049, 21.005], [8.102, 3.64, 20.518], [6.339, 8.934, 22.466], [3.013, 2.347, 18.678], [4.594, 8.894, 20.508], [2.397, 5.716, 15.176], [2.7, 6.019, 17.188], [5.832, 7.458, 18.497], [1.173, 1.649, 17.067], [6.324, 0.903, 17.055], [2.037, 3.072, 14.584], [8.098, 8.889, 20.51], [4.592, 6.166, 20.711], [4.811, 2.252, 16.67], [4.596, 0.92, 20.704], [6.343, 5.054, 21.002], [2.845, 3.68, 22.472], [6.005, 10.59, 14.558], [9.57, 6.917, 15.349], [6.238, 7.469, 15.654], [1.091, 7.641, 22.094], [4.609, 5.098, 16.904], [4.623, 9.011, 18.418], [9.842, 1.233, 22.518], [9.81, 2.243, 18.621], [8.095, 6.166, 20.71], [2.84, 5.053, 21.0], [4.595, 3.642, 20.514], [8.099, 2.0, 16.818], [3.083, 1.16, 17.106], [7.983, 5.497, 11.497], [7.355, 3.588, 11.834], [7.672, 8.678, 18.712], [4.988, 3.331, 15.175], [9.302, 6.368, 10.486], [8.531, 3.313, 13.795], [10.746, 6.974, 13.017], [8.092, 1.007, 13.099], [0.656, 5.8, 11.733], [2.057, 6.817, 13.59], [3.204, 7.869, 17.436], [4.709, 8.853, 14.776]]}, "notes_on_the_results": {"known_limit": "Where our DFT code holds a lanthanide's 4f shell in the core, it uses pslibrary's PAW files with an added f projector. That projector was set by agreement with VASP, so a repeat in VASP isn't wholly independent. "}, "run_times": ["melt and quench of 2 cells with the learned potential PET-MAD, 64 runs (158 atoms): 2,567 to 4,824 s each on 4 vCPUs (AMD EPYC, Intel Xeon).", "r²SCAN relaxation in our DFT code, 128 runs (158 atoms): 110 to 700 s each on 16 vCPUs (AMD EPYC, Intel Xeon).", "HSE06 single point in our DFT code, 4 runs (158 atoms): 462 to 659 s each on 16 vCPUs (AMD EPYC)."]}